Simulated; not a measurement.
{"formula": "ZnSiP2", "space_group": "I-42d", "property": "vacancy", "of": {"defect": "P vacancy", "charge": 0}, "method": {"name": "r²SCAN supercell, relaxed in a fixed cell", "program": "dft", "known_error": "In 25 pure metals the vacancy's energy was 0.3 eV from the measured one on average and up to 1.1 eV off, and five vacancies other than O's in compounds with a gap were 0.2 to 1.1 eV too low; no alloy or metallic compound was checked, and of magnetic compounds only two oxides, whose O vacancies were 0.3 and 0.9 eV too high."}, "notes": ["It is in a supercell of 64 atoms that repeats every 10.8 Å.", "In the compound the chemical potential of P is at most its element's, and wherever it is lower, the vacancy costs less by as much.", "Only the neutral defect was calculated, though in a crystal with a gap a charged one may cost less.", "The remaining notes are on the crystal's structure and ground state.", "The gap in r²SCAN is typically 20 to 30% too narrow, by our tests."], "structure": {"cell": {"a": 5.378, "c": 10.466}, "sites": [["Zn", "4a", 0, 0, 0], ["Si", "4b", 0, 0, 0.5], ["P", "8d", 0.2668, 0.25, 0.125]], "relaxed_in": "r²SCAN", "starting_structure": "a calculated one from the Open Quantum Materials Database"}, "values": {"formation_energy_with_its_atom_put_in_its_element_eV": 3.41, "the_same_with_no_atom_moved_eV": 3.73, "element_as": "black P (space group Cmce; measured enthalpies start from red P or else from white P, which lies higher)", "change_of_net_moment_muB": 1.0}, "ground_state": {"method": "r²SCAN", "program": "dft", "energy_above_hull_meV_per_atom": 0, "magnetic_order": "none"}, "notes_on_the_results": {"notes": ["Relaxing moves the nearest atoms: 2 Si by 0.21 Å inwards on average; 2 Zn by 0.25 Å outwards on average.", "The crystal's gap in r²SCAN is 1.55 eV, and the vacancy leaves 1.0 electrons in it, about 0.6 eV above the valence band, and 1.0 empty states in it, about 1.3 eV above the valence band.", "A learned potential (PET-OMat) gave DFT its first guess, and found no other low minimum by pushing the atoms around this vacancy."]}, "run_times": {"this_property": ["The learned potential PET-OMat, relaxations of a supercell with a vacancy (63 atoms, 1 defect position): 25 s on 16 vCPUs (Intel Xeon).", "r²SCAN relaxation in a fixed cell, 3 runs (9 k-points): from 18 s (63 atoms, 5 steps) to 56 s (63 atoms, spin-polarised, 5 steps) on 16 vCPUs (AMD EPYC), summing to 93 s.", "r²SCAN single point, 4 runs (63 atoms, spin-polarised): from 26 s (9 k-points) to 45 s (16 k-points) on 16 vCPUs (AMD EPYC), summing to 2.2 min.", "r²SCAN single point, 2 runs (8 atoms): 5 s (72 k-points) and 6 s (128 k-points) on 4 vCPUs (AMD EPYC).", "Together these used 67 vCPU-minutes.", "Its runs, timed or not, include those on the perfect crystal, but not any shared ones behind its element's energy."]}}